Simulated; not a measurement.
{"material": "amorphous Al₆₆Ca₂₀Si₁₄ oxynitride with 17% N", "nominal_atomic_percent": {"Al": 28.03, "Ca": 8.49, "N": 9.78, "O": 47.75, "Si": 5.95}, "how_its_cells_were_made": "The learned potential PET-MAD-S 1.6 cooled 6 melts of about 100 atoms (starting temperature 3500 to 3900 K) at 77 to 87 K/ps, with its pressure corrected to DFT's, to 45% of their starting temperature, and then to 300 K in a few ps. VASP, in r²SCAN+rVV10 without spin, then relaxed each glass's atoms and volume at 0 K. Springs kept the hot anions from pairing. So fast a quench leaves more disorder than a real glass has, and the composition may really crystallise or unmix.", "cell": "Number 6 of 6. One cell's values scatter about the glass's.", "atoms_in_the_cell": {"Al": 28, "Ca": 9, "N": 10, "O": 48, "Si": 6}, "structure": {"method": "A learned potential's quench, last relaxed in r²SCAN+rVV10 by our DFT code.", "cubic_cell_side_angstrom": 10.73, "positions_angstrom": {"Al": [[7.37, 7.21, 7.55], [9.91, 8.74, 3.36], [1.55, 10.66, 3.57], [7.32, 3.08, 9.8], [3.41, 6.13, 1.15], [5.19, 7.1, 4.51], [5.35, 8.32, 10.2], [1.58, 3.98, 7.79], [0.87, 1.91, 5.65], [6.95, 2.34, 1.94], [5.43, 0.87, 10.25], [9.96, 2.41, 3.64], [1.84, 4.55, 4.77], [2.47, 1.89, 9.56], [4.14, 10.71, 7.79], [0.87, 10.33, 8.3], [7.02, 4.3, 6.82], [7.04, 1.86, 4.47], [7.18, 10.04, 8.16], [0.45, 1.32, 1.06], [2.23, 7.59, 3.64], [4.91, 4.25, 3.57], [8.16, 8.69, 0.67], [7.21, 9.41, 5.21], [9.59, 8.35, 9.32], [9.63, 10.48, 6.02], [3.13, 0.02, 1.03], [0.42, 6.22, 2.22]], "Ca": [[2.2, 8.39, 10.43], [4.16, 1.28, 4.77], [0.69, 7.35, 7.02], [8.01, 6.04, 4.13], [5.64, 9.48, 2.47], [9.07, 5.54, 9.77], [4.29, 6.05, 8.35], [3.19, 3.08, 1.68], [9.15, 2.29, 7.4]], "N": [[8.27, 1.58, 3.09], [3.12, 3.34, 8.59], [5.5, 10.23, 8.99], [8.68, 9.5, 2.21], [1.27, 2.59, 0.0], [5.75, 2.65, 3.32], [8.36, 9.67, 9.66], [7.89, 3.61, 0.74], [0.04, 0.65, 2.88], [10.49, 5.05, 0.91]], "O": [[6.39, 0.19, 4.76], [5.34, 4.2, 7.32], [9.84, 7.03, 3.08], [3.76, 1.39, 0.05], [6.22, 7.23, 8.9], [9.12, 7.22, 8.08], [6.37, 0.99, 0.95], [4.61, 1.58, 7.13], [4.08, 7.0, 10.49], [5.83, 5.51, 4.28], [7.03, 8.78, 6.87], [10.41, 0.71, 8.97], [1.47, 5.89, 3.69], [9.47, 0.78, 0.65], [0.58, 4.75, 9.1], [1.99, 0.77, 5.05], [9.31, 7.5, 0.09], [3.34, 3.73, 4.3], [1.93, 7.15, 1.67], [2.4, 4.9, 0.37], [10.38, 2.77, 1.91], [6.58, 8.14, 4.19], [1.69, 5.12, 6.46], [0.64, 3.25, 4.5], [9.93, 1.38, 5.37], [3.13, 0.35, 2.74], [1.01, 8.95, 3.48], [8.28, 0.18, 7.05], [6.5, 8.3, 0.79], [4.16, 9.47, 0.53], [2.22, 7.86, 5.44], [2.5, 0.32, 8.56], [5.63, 2.55, 9.38], [9.03, 9.27, 4.9], [2.85, 7.87, 7.97], [3.94, 9.74, 6.36], [7.87, 4.06, 8.43], [4.63, 7.16, 6.19], [0.52, 8.76, 9.06], [9.01, 4.24, 3.23], [1.48, 10.62, 0.53], [7.5, 5.91, 6.4], [7.5, 2.94, 5.82], [0.34, 9.86, 6.73], [8.03, 1.56, 9.33], [3.99, 7.73, 3.38], [4.33, 4.96, 2.05], [0.76, 2.55, 7.24]], "Si": [[4.64, 2.93, 8.04], [0.99, 4.27, 10.65], [9.16, 0.35, 2.32], [3.42, 8.21, 6.47], [9.08, 0.46, 9.83], [9.32, 3.98, 1.64]]}}, "density": {"method": "The volume that VASP's r²SCAN+rVV10 gave after the learned potential's quench.", "known_error": "It was 4% from the measured density (root mean square) in 45 oxide glasses and dense films.", "g_per_cm3": 2.95}, "thermal_conductivity": {"method": "Calculated by the harmonic theory of Allen and Feldman, in r²SCAN+rVV10 without spin, by our plane-wave PAW DFT code. That relaxed the cell's atoms again at its volume, to 0.003 eV/Å, and found its force constants by perturbation theory, at 500 eV and Γ. They were interpolated to 4×4×4 wavevectors, with the long-ranged forces of the Born charges. A mode's diffusivity sums its couplings to the others by the heat flux, and we gave that sum's delta function a Gaussian's standard deviation of 1.4 meV, which is four spacings of the lower half of the modes. The modes have Bose–Einstein statistics, and the structure is frozen at every temperature. Anharmonicity, the long free paths of sound waves, any electrons' heat and a film's interfaces are left out.", "known_error": "It usually reads low, and it failed its check on films. For about 55 bulk oxide glasses at room temperature, it gave a median 0.8 of the measured value, and 0.65 to 1.1 for eight in ten. About a quarter of those were measured as diffusivities, which we multiplied by our own heat capacities. For 19 oxide and nitride films the median was 0.8 too, but that range was 0.5 to 1.6, and it predicted the changes between one laboratory's films no better than assuming none. In–Zn and In–Ga–Zn oxides read 0.45 to 0.75, and no oxide of Hf or Zr could be checked. Other temperatures are nearly unchecked, and the cold values can be much lower still, as Si₃N₄'s was at 100 K.", "at_300_k_w_per_m_k": 1.13, "along_x_y_and_z_at_300_k_w_per_m_k": [1.16, 1.11, 1.13], "by_temperature_w_per_m_k": {"100 K": 0.491, "150 K": 0.739, "200 K": 0.916, "250 K": 1.04, "300 K": 1.13, "400 K": 1.25, "500 K": 1.32, "600 K": 1.36}}, "dielectric_response": {"method": "Perturbation theory in r²SCAN+rVV10 by our DFT code, on a shifted 2×2×2 mesh, with the ions' part from the harmonic modes at Γ. One soft mode can dominate that part in a cell.", "known_error": "These weren't themselves checked against measurements. In 356 oxide cells both constants were a median 2% above those of a method in VASP, whose static constant erred by about 25% against measured oxides. That one was 1.6 to 1.8 times too high for five of nine films with much La or Zr, and only 0.4 to 0.6 of the four highest measured constants, those of Nb₂O₅, SrTa₂O₆, LaLuO₃ and a bismuth borate.", "electronic_dielectric_constant": 2.98, "static_dielectric_constant": 8.35, "mean_born_charges_e": {"Al": 2.62, "Ca": 2.38, "N": -2.16, "O": -1.89, "Si": 2.92}}, "run_times": ["r²SCAN+rVV10 relaxation, perturbation theory with a field and Allen–Feldman sums in our DFT code (101 atoms): 443 s on 16 vCPUs (AMD EPYC)."]}